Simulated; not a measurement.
{"formula": "Y3FeGa3Ge2", "space_group": "P-62m", "property": "magnetic moments under pressure", "method": {"name": "r²SCAN, from cells of slightly less and more volume with the shape and atoms relaxed, at 0 K", "program": "dft", "known_error": "In our tests of r²SCAN on three strongly magnetic metals, the net moment's fall with pressure was within 12% of the measured one in two of them, but three times too small in YFe₂, and in 29 crystals whose d ln m/d ln V was 1 or more, another meta-GGA found no magnetic order in half, and typically differed by a factor of two in the rest."}, "notes": ["The remaining notes are on the crystal's structure and ground state.", "r²SCAN puts the magnetic metals Cr, Fe and Co too low in energy beside many of their compounds, so one that has been made can seem unstable, most of all where that element is among its competing phases.", "r²SCAN can give a metal moments that are too large, or that the real one lacks, and can choose the wrong order."], "values": {"log_moment_slope_with_log_volume": 1.19, "hydrostatic_bulk_modulus_GPa": 85.2}, "structure": {"cell": {"a": 6.99, "c": 4.133}, "sites": [["Y", "3f", 0.4054, 0, 0], ["Fe", "1a", 0, 0, 0], ["Ga", "3g", 0.7743, 0, 0.5], ["Ge", "2d", "1/3", "2/3", 0.5]], "relaxed_in": "r²SCAN", "starting_structure": "a calculated one from the Alexandria database"}, "ground_state": {"method": "r²SCAN", "program": "dft", "energy_above_hull_meV_per_atom": 60, "magnetic_order": "antiferromagnetic"}, "notes_on_the_results": {"notes": ["With 2% less and more volume (steps of 0.02 in ln V), and the shape and atoms relaxed, in the same magnetic order, the pressure changes by +1.78 and −1.63 GPa, which is a bulk modulus of 85.2 GPa. Each 1% of volume changes a by 0.39% and c by 0.23%.", "The integral of the spin density's size, which is 0.32 μB per atom, changes by −2.45% when squeezed and by +2.32% when stretched, so d ln m/d ln V is 1.19.", "The remaining notes are on the crystal's structure and ground state.", "Against the structure on which the magnetic orders were first compared, the lowest one's relaxation shifts atoms by up to 0.04 Å."]}, "run_times": {"this_property": ["r²SCAN relaxation in a fixed cell, 5 runs (18 atoms, 135 k-points, spin-polarised): from 22 s (2 steps) to 31 s (3 steps) on 16 vCPUs (AMD EPYC), summing to 2.3 min."]}}